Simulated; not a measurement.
{"formula": "YScPd14", "space_group": "P4/mmm", "property": "orbital make-up of the electronic states", "method": {"name": "r²SCAN, with Löwdin's projections of the states", "program": "our DFT code", "known_error": "In our tests on 61 crystals, our DFT code and VASP agreed within 0.05 eV on a centre and 1 point on a share nine times in ten, but another choice of orbitals often changes a share by 10 to 60% of itself, and typically moves a centre by 0.1 eV, or by 0.3 for an early metal's d and 0.7 for a metal's p."}, "notes": ["Our DFT code projects the states on free atoms' orbitals, made orthogonal by Löwdin's method, and our own script averages over energy, so counts and shares are approximate.", "A shell's centre is the mean energy of the middle 80% of its filled states, over all its element's atoms, and its marks are the means around their 10% and 90% points. Its count includes its share of the bonds, so a formally empty shell has one too.", "Energies are from the Fermi level, and states are counted down to −12 eV, or −17 for Y 4d and Sc 3d. A shell may have gaps between its marks, so its centre is a mean and needn't be a level. Weight in a distant band can pull a mark far out, and the centre too.", "Densities of states are of both spins, and are converged to about 5%, except beside narrow peaks and in dips. Those at the Fermi level are averaged over about 0.1 eV, so beside a steep edge they take in its tail.", "The rest of the states lies in shells that aren't named, such as most elements' outer s, or in no orbital, as between the atoms. Most metals' empty p shells aren't projected on, so their neighbours' counts and shares take in part of that weight.", "The d shells of Y and Sc are wide enough to take in part of the neighbours' states, so their weight in the filled states and at the Fermi level can be too high."], "structure": {"cell": {"a": 5.621, "c": 7.948}, "sites": [["Y", "1a", 0, 0, 0], ["Sc", "1c", 0.5, 0.5, 0], ["Pd", "1b", 0, 0, 0.5], ["Pd", "1d", 0.5, 0.5, 0.5], ["Pd", "2e", 0, 0.5, 0.5], ["Pd", "2f", 0, 0.5, 0], ["Pd", "8r", 0.253, 0.253, 0.2545]], "relaxed_in": "r²SCAN", "starting_structure": "a calculated one from the Alexandria database"}, "values": {"filled_shells": {"Y 4d": {"electrons_per_atom": 2.0, "centre_eV": -2.99, "lower_mark_eV": -4.6, "upper_mark_eV": -0.9}, "Sc 3d": {"electrons_per_atom": 1.6, "centre_eV": -2.61, "lower_mark_eV": -4.5, "upper_mark_eV": -0.7}, "Pd 4d": {"electrons_per_atom": 9.3, "centre_eV": -2.51, "lower_mark_eV": -4.4, "upper_mark_eV": -0.6}}, "states_at_the_fermi_level_per_eV_per_atom": 0.82, "mean_states_per_eV_per_atom_in_ranges_from_the_fermi_level": {"−1.5 to 0 eV": 1.6, "−0.3 to 0 eV": 1.38, "0 to 0.3 eV": 0.64, "0 to 1.5 eV": 0.36}, "shares_at_the_fermi_level_percent": {"Pd 4d": 88, "Y 4d": 1, "Sc 3d": 1, "the rest": 10}, "states_at_the_fermi_level_per_eV_per_atom_of_its_element": {"Y 4d": 0.16, "Sc 3d": 0.16, "Pd 4d": 0.82}}, "ground_state": {"method": "r²SCAN", "program": "our DFT code", "energy_above_hull_meV_per_atom": 28, "magnetic_order": "none"}, "notes_on_the_results": {"notes": ["Within 1.5 eV of the Fermi level the density of states, per eV and atom and averaged over about 0.1 eV, is highest (2.15) at the lower end of that range. Within 1.5 eV of the Fermi level it is lowest (0.14) at the upper end of that range."]}, "run_times": {"this_property": ["Our DFT code, r²SCAN single point with density of states (16 atoms, 245 k-points, 1,296-point k-mesh for the density of states): 42 s on 16 vCPUs (Intel Xeon)."]}}